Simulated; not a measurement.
{"formula": "PtTe", "space_group": "P4_2/mmc", "property": "electric field gradients and quadrupole couplings", "method": {"name": "r²SCAN+rVV10", "program": "dft", "known_error": "In our tests on 74 crystals, 83 quadrupole couplings of various elements lay typically 10% from the measured ones, and within 25% four times in five, though small ones can be far off."}, "notes": ["The gradients are for atoms at rest. Vzz is the tensor's principal value of largest size.", "Spin–orbit coupling is left out, which can move the gradients at and beside Pt and Te. In our tests it moved some heavy elements' by next to nothing, and Bi's in Bi₂Se₃ by over half."], "values": {"sites": {"Pt": {"Vzz_1e21_V_per_m2": null}, "Te": {"Vzz_1e21_V_per_m2": 12.6, "asymmetry": 0.0, "Vzz_axis": "along c"}}}, "structure": {"cell": {"a": 3.912, "c": 6.837}, "sites": [["Pt", "2c", 0, 0.5, 0], ["Te", "2e", 0, 0, 0.25]], "relaxed_in": "r²SCAN+rVV10", "starting_structure": "a guess, made by putting other elements into another crystal's structure, and relaxing or resizing it with learned potentials"}, "ground_state": {"method": "r²SCAN+rVV10", "program": "dft", "energy_above_hull_meV_per_atom": 116, "magnetic_order": "none"}, "notes_on_the_results": {"notes": ["In 10²¹ V/m², Vzz comes out as +13.4 (asymmetry 0.68) at Pt. That isn't given as a value, since this run lacks the harder PAW data that we use for that element.", "By Löwdin's projections, Te's p orbital along the axis of Vzz holds 1.29 electrons, and the two across it 1.42 each on average. These counts move charge from anions to cations, so they compare only between sites with like neighbours, and to about 0.03 electron. In our tests an imbalance of under 0.2 electron followed the gradient poorly.", "The remaining notes are on the crystal's structure and ground state.", "The crystal lies 116 meV per atom above another structure of this formula, a measured one (COD 8104022) in space group R-3m."]}, "run_times": {"this_property": ["r²SCAN+rVV10 single point with electric field gradients, 2 runs (4 atoms): 8 s (3,600 k-points) and 12 s (9,600 k-points) on 16 vCPUs (AMD EPYC).", "r²SCAN+rVV10 single point (4 atoms, 2,016 k-points): 32 s on 4 vCPUs (Intel Xeon).", "Together these used 7.5 vCPU-minutes."]}}